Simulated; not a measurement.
{"formula": "Zr2FeCo3", "space_group": "P6_3/mmc", "property": "orbital make-up of the electronic states", "method": {"name": "r²SCAN, with Löwdin's projections of the states", "program": "our DFT code", "known_error": "In our tests on 61 crystals, our DFT code and VASP agreed within 0.05 eV on a centre and 1 point on a share nine times in ten, but another choice of orbitals often changes a share by 10 to 60% of itself, and typically moves a centre by 0.1 eV, or by 0.3 for an early metal's d and 0.7 for a metal's p."}, "notes": ["Our DFT code projects the states on free atoms' orbitals, made orthogonal by Löwdin's method, and our own script averages over energy, so counts and shares are approximate.", "A shell's centre is the mean energy of the middle 80% of its filled states, over all its element's atoms, and its marks are the means around their 10% and 90% points. Its count includes its share of the bonds, so a formally empty shell has one too.", "Energies are from the Fermi level, and states are counted down to −12 eV, or −17 for Zr 4d. A shell may have gaps between its marks, so its centre is a mean and needn't be a level. Weight in a distant band can pull a mark far out, and the centre too.", "Densities of states are of both spins, and are converged to about 5%, except beside narrow peaks and in dips. Those at the Fermi level are averaged over about 0.1 eV, so beside a steep edge they take in its tail.", "The rest of the states lies in shells that aren't named, such as most elements' outer s, or in no orbital, as between the atoms. Most metals' empty p shells aren't projected on, so their neighbours' counts and shares take in part of that weight.", "The remaining notes are on the crystal's structure and ground state.", "r²SCAN puts the magnetic metals Cr, Fe and Co too low in energy beside many of their compounds, so one that has been made can seem unstable, most of all where that element is among its competing phases.", "r²SCAN can give a metal moments that are too large, or that the real one lacks, and can choose the wrong order."], "caution": "The crystal's structure or ground state is in some doubt; see the notes after the results.", "values": {"filled_shells": {"Zr 4d": {"electrons_per_atom": 3.2, "centre_eV": -2.42, "lower_mark_eV": -4.7, "upper_mark_eV": -0.6}, "Fe 3d": {"electrons_per_atom": 6.7, "centre_eV": -3.03, "lower_mark_eV": -4.6, "upper_mark_eV": -1.2}, "Co 3d": {"electrons_per_atom": 7.8, "centre_eV": -2.39, "lower_mark_eV": -4.1, "upper_mark_eV": -0.8}}, "states_at_the_fermi_level_per_eV_per_atom": 0.75, "mean_states_per_eV_per_atom_in_ranges_from_the_fermi_level": {"−1.5 to 0 eV": 1.0, "−0.3 to 0 eV": 0.63, "0 to 0.3 eV": 0.88, "0 to 1.5 eV": 1.12}, "shares_at_the_fermi_level_percent": {"Co 3d": 49, "Zr 4d": 28, "Fe 3d": 8, "the rest": 16}, "states_at_the_fermi_level_per_eV_per_atom_of_its_element": {"Zr 4d": 0.64, "Fe 3d": 0.34, "Co 3d": 0.73}}, "structure": {"cell": {"a": 5.033, "c": 7.783}, "sites": [["Zr", "4f", "1/3", "2/3", 0.0569], ["Fe", "2a", 0, 0, 0], ["Co", "6h", 0.8315, 0.663, 0.25]], "relaxed_in": "r²SCAN", "starting_structure": "a calculated one from the Alexandria database"}, "ground_state": {"method": "r²SCAN", "program": "our DFT code", "energy_above_hull_meV_per_atom": 64, "magnetic_order": "antiferromagnetic"}, "notes_on_the_results": {"notes": ["Within 1.5 eV of the Fermi level the density of states, per eV and atom and averaged over about 0.1 eV, is highest (1.49) at −0.70 eV. Within 1.5 eV of the Fermi level it is lowest (0.58) at −0.30 eV.", "The remaining notes are on the crystal's structure and ground state.", "In its magnetic order, a distortion strains the crystal by up to 1.2% and shifts atoms by up to 0.01 Å, which is averaged out in the structure that is given."]}, "run_times": {"this_property": ["Our DFT code, r²SCAN single point with density of states (24 atoms, 140 k-points, 936-point k-mesh for the density of states, spin-polarised): 3.1 min on 16 vCPUs (AMD EPYC)."]}}